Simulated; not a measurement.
{"formula": "InGaP2", "space_group": "I-42d", "property": "point defect", "of": {"defect": "Sn on In's site"}, "method": {"name": "HSE06 supercell at one k-point, with the atoms held where r²SCAN left them after a search in PBEsol, and corrected for its size", "program": "VASP 6.6.1, with our DFT code for the band gap and the permittivities, and pydefect 0.10.1 for the correction", "known_error": "Twenty donors' levels were 0.13 eV from measured ones on average, but the eight deeper than 0.1 eV were 0.3 off and the worst 1.2."}, "notes": ["Charges from +1 to −1 were calculated, in a supercell of 48 atoms whose images lie 10.6 Å apart. There, at one mean-value k-point, away from Γ, VASP relaxed eight defect structures with PBEsol, and then, with r²SCAN, the best at each charge that the defect held. A relaxation stops, often at its first step in the second functional, once it is predicted to gain under 4 meV more in the first or 8 meV in the second, and that gain is counted. One that runs out of steps may have up to 50 meV left. The size correction (after Kumagai and Oba) uses a static permittivity of 12.1 to 12.2 by axis.", "Only the nearest neighbours are listed, so longer bonds may be left out.", "A shallow level's depth isn't the hybrid's own, since the model takes its mass and permittivity from the study in r²SCAN.", "The remaining notes are on the crystal's structure and ground state.", "The gap in r²SCAN is typically 20 to 30% too narrow, by our tests."], "caution": "The crystal's structure or ground state is in some doubt; see the notes after the results.", "structure": {"cell": {"a": 5.69, "c": 11.279}, "sites": [["In", "4a", 0, 0, 0], ["Ga", "4b", 0, 0, 0.5], ["P", "8d", 0.2771, 0.25, 0.125]], "relaxed_in": "r²SCAN", "starting_structure": "a calculated one from the Alexandria database"}, "values": {"host_band_gap_eV": 1.97, "stable_charges": [1, 0], "further_charges_may_be_stable": true, "transition_levels": [{"charges": "+1/0", "above_valence_band_eV": 1.95, "below_conduction_band_eV": 0.01, "kind": "shallow donor"}]}, "ground_state": {"method": "r²SCAN", "program": "our DFT code", "energy_above_hull_meV_per_atom": 12, "magnetic_order": "none"}, "notes_on_the_results": {"notes": ["VASP then ran HSE06 on four of the defect's structures and on the perfect cell, with the atoms held. Those are the states that were stable in r²SCAN or might become so, and the hybrid hasn't tested any other charge. The valence-band top is the perfect cell's highest level, moved by r²SCAN's step from its k-point to the true top, and the gap of 2.0 eV is HSE06's by our DFT code.", "As the Fermi level rises through the gap, the defect's charge goes from +1 to 0. (+1/0) is shallow: no deeper state of its electron was found, and a hydrogen-like model with a calculated band mass of 0.12 free-electron masses binds it by roughly 0.011 eV. No negative state was found to be stable in the gap (but no starting structure put a second electron into the first one's distortion).", "Counting from the valence-band top, the study from r²SCAN's energies, in the same gap, has (+1/0) at 1.76 eV. That study's energy at a charge of 0 isn't plain r²SCAN's, whose self-interaction tends to spread a carrier. The trapped electron's energy is taken from its orbital, as calculated in the same structure without that carrier. Not all of that study's levels are settled.", "At a charge of +1, it has 4 P at 2.53 Å, where In had 4 P at 2.55 Å.", "The remaining notes are on the crystal's structure and ground state.", "Learned potentials relaxed some other structures of this formula and put them higher, and DFT didn't calculate them, so one may still be lower."]}, "run_times": {"this_property": ["Our DFT code, r²SCAN single point (8 atoms, 75 k-points): 7 s on 4 vCPUs (AMD EPYC).", "Our DFT code, HSE06 single point with band energies (8 atoms, 75 k-points, bands at 3 k-points): 41 s on 16 vCPUs (Intel Xeon).", "Our DFT code, r²SCAN single point with band energies (8 atoms, 5×5×5 k-mesh, bands at 4 k-points): 5 s on 4 vCPUs (AMD EPYC).", "Our DFT code, r²SCAN DFPT Γ-point phonons, permittivity and Born charges with their ground state (8 atoms, 75 k-points, 8×8×8 k-mesh for the density and further k-points of its own for the field's response): 34 s on 16 vCPUs (AMD EPYC).", "pydefect, finite-size charge corrections, 12 runs: 2 to 4 s each on 4 vCPUs, summing to 27 s.", "Its runs, timed or not, include those on the perfect crystal, and the semilocal search for the defect's structures."]}}